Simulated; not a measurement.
{"formula": "ScAu4Si2", "space_group": "Cmmm", "property": "orbital make-up of the electronic states", "method": {"name": "r²SCAN, with Löwdin's projections of the states", "program": "our DFT code", "known_error": "In our tests on 61 crystals, our DFT code and VASP agreed within 0.05 eV on a centre and 1 point on a share nine times in ten, but another choice of orbitals often changes a share by 10 to 60% of itself, and typically moves a centre by 0.1 eV, or by 0.3 for an early metal's d and 0.7 for a metal's p."}, "notes": ["Our DFT code projects the states on free atoms' orbitals, made orthogonal by Löwdin's method, and our own script averages over energy, so counts and shares are approximate.", "A shell's centre is the mean energy of the middle 80% of its filled states, over all its element's atoms, and its marks are the means around their 10% and 90% points. Its count includes its share of the bonds, so a formally empty shell has one too.", "Energies are from the Fermi level, and states are counted down to −12 eV, or −17 for Sc 3d and Si 3p. A shell may have gaps between its marks, so its centre is a mean and needn't be a level. Weight in a distant band can pull a mark far out, and the centre too.", "Densities of states are of both spins, and are converged to about 5%, except beside narrow peaks and in dips. Those at the Fermi level are averaged over about 0.1 eV, so beside a steep edge they take in its tail.", "The rest of the states lies in shells that aren't named, such as most elements' outer s, or in no orbital, as between the atoms. Most metals' empty p shells aren't projected on, so their neighbours' counts and shares take in part of that weight.", "The d shell of Sc is wide enough to take in part of the neighbours' states, so its weight in the filled states and at the Fermi level can be too high.", "These states are calculated without spin–orbit coupling, which would split Au 5d."], "values": {"filled_shells": {"Sc 3d": {"electrons_per_atom": 1.8, "centre_eV": -2.3, "lower_mark_eV": -6.8, "upper_mark_eV": -0.3}, "Au 5d": {"electrons_per_atom": 9.6, "centre_eV": -5.32, "lower_mark_eV": -7.1, "upper_mark_eV": -3.4}, "Si 3p": {"electrons_per_atom": 3.2, "centre_eV": -4.69, "lower_mark_eV": -8.3, "upper_mark_eV": -1.0}}, "states_at_the_fermi_level_per_eV_per_atom": 0.3, "mean_states_per_eV_per_atom_in_ranges_from_the_fermi_level": {"−1.5 to 0 eV": 0.37, "−0.3 to 0 eV": 0.31, "0 to 0.3 eV": 0.31, "0 to 1.5 eV": 0.43}, "shares_at_the_fermi_level_percent": {"Sc 3d": 28, "Si 3p": 21, "Au 5d": 15, "the rest": 35}, "states_at_the_fermi_level_per_eV_per_atom_of_its_element": {"Sc 3d": 0.6, "Au 5d": 0.079, "Si 3p": 0.22}}, "structure": {"cell": {"a": 4.228, "b": 13.826, "c": 4.22}, "sites": [["Sc", "2a", 0, 0, 0], ["Au", "4i", 0, 0.3292, 0], ["Au", "4j", 0, 0.1699, 0.5], ["Si", "4j", 0, 0.4185, 0.5]], "relaxed_in": "r²SCAN", "starting_structure": "a calculated one from the Alexandria database"}, "ground_state": {"method": "r²SCAN", "program": "our DFT code", "energy_above_hull_meV_per_atom": 80, "magnetic_order": "none"}, "notes_on_the_results": {"notes": ["Within 1.5 eV of the Fermi level the density of states, per eV and atom and averaged over about 0.1 eV, is highest (0.97) at the upper end of that range. Within 1.5 eV of the Fermi level it is lowest (0.30) at +0.05 eV."]}, "run_times": {"this_property": ["Our DFT code, r²SCAN single point with density of states (7 atoms, 9×9×9 k-mesh, 16×16×16 k-mesh for the density of states): 23 s on 16 vCPUs (Intel Xeon)."]}}